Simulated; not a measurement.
{"material": "amorphous In₁₀S₇₁Se₁₉", "nominal_atomic_percent": {"In": 10.0, "S": 71.0, "Se": 19.0}, "how_its_cells_were_made": "A learned potential (a NEP) cooled 6 melts of about 100 atoms (starting temperature 1200 K) at 0.7 K/ps, under 0.3 GPa, and another, PET-MAD, annealed them. VASP, in r²SCAN+rVV10 without spin, then relaxed each glass's atoms and volume at 0 K. The melts were cooled under a load, which was chosen to bring six trial glasses near their measured densities. So fast a quench leaves more disorder than a real glass has, and the composition may really crystallise or unmix.", "cells": 6, "density": {"method": "The volume that VASP's r²SCAN+rVV10 gave after the learned potential's quench.", "known_error": "It was about 4% under the measured density in 32 chalcogenide glasses and films.", "g_per_cm3": 2.94}, "thermal_conductivity": {"method": "Calculated by the harmonic theory of Allen and Feldman, in r²SCAN+rVV10 without spin, by our plane-wave PAW DFT code. That relaxed each cell's atoms again at its volume, to 0.003 eV/Å, and found its force constants by perturbation theory, at 300 eV and Γ. They were interpolated to 4×4×4 wavevectors, with the long-ranged forces of the Born charges. Those forces are left out in cells 1, 4 and 6, where the filled and empty levels at that k-point, which may be a defect's, lie within 0.5 eV, and the levels there are smeared by 0.05 eV. A mode's diffusivity sums its couplings to the others by the heat flux, and we gave that sum's delta function a Gaussian's standard deviation of 0.53 to 0.56 meV, which is four spacings of the lower half of the modes. The modes have Bose–Einstein statistics, and the structure is frozen at every temperature. Anharmonicity, the long free paths of sound waves, any electrons' heat and a film's interfaces are left out.", "known_error": "It usually reads low, and it failed its check on changes. For about 35 chalcogenide glasses and films at room temperature, it gave a median of about 0.75 of the measured value, and 0.6 to 1.15 for eight in ten. Most bulk selenides read about 0.7, as did Ge₂Sb₂Te₅, the best-measured film, while one laboratory's films and two Te-rich glasses mostly read high. It followed the changes among bulk Ge–Ga–Se glasses, but among like tellurides it did worse than assuming none. Other temperatures are unchecked, and many such glasses soften or crystallise below 600 K.", "numerical_tests": "In tests on about ten chalcogenide cells, another k-point moved the value at 300 K by up to 4%, and the recommended 500 eV by about 1% at most. Leaving out the Born charges' forces lowered it by 2 to 6%. VASP's force constants, with our own sum, gave 7% more in one cell. Twice the atoms moved GeSe₂'s by −1 ± 3%.", "cautions": ["Some of these results are doubtful; see the notes after them."], "at_300_k_w_per_m_k": 0.149, "its_standard_error_over_the_cells": 0.004, "by_cell_at_300_k_w_per_m_k": {"1": 0.141, "2": 0.147, "3": 0.164, "4": 0.16, "5": 0.136, "6": 0.147}, "thermal_diffusivity_at_300_k_mm2_per_s": 0.111, "by_temperature_w_per_m_k": {"100 K": 0.134, "150 K": 0.143, "200 K": 0.146, "250 K": 0.148, "300 K": 0.149, "400 K": 0.151, "500 K": 0.151, "600 K": 0.151}, "notes_on_the_results": {"cautions": ["In cells 1, 2 and 3, some interpolated modes away from Γ are imaginary, and are left out.", "Cell 1: It had an imaginary mode of 1.3 cm⁻¹ at Γ, and was pushed along that and relaxed again."]}}, "minimum_thermal_conductivity": {"method": "Cahill and Pohl's formula, for comparison, with the speeds of sound from Voigt's averages of VASP's r²SCAN+rVV10 elastic constants. For those a learned potential proposed how the ions follow a strain.", "known_error": "It reads high. For about 35 chalcogenides, the value at 300 K was a median 1.3 times the measured one, and 1.1 to 2.1 for eight in ten. Such cells' Young's moduli average about 14% under the measured ones, so the speeds are probably a little low.", "longitudinal_and_transverse_speeds_km_per_s": [2.42, 1.29], "at_300_k_w_per_m_k": 0.3, "at_high_temperature_w_per_m_k": 0.3}, "thermodynamics": {"method": "Our harmonic sums over the same r²SCAN+rVV10 modes of our DFT code, at constant volume.", "known_error": "They weren't checked against measurements. They leave out anharmonicity, expansion, the glass transition and the configurational entropy.", "heat_capacity_j_per_g_k": {"100 K": 0.292, "150 K": 0.365, "200 K": 0.41, "250 K": 0.438, "300 K": 0.456, "400 K": 0.476, "500 K": 0.486, "600 K": 0.492}, "vibrational_entropy_at_300_k_j_per_k_and_mole_of_atoms": 35.7, "zero_point_energy_mev_per_atom": 37.2}, "vibrations": {"method": "Our sums over the same harmonic r²SCAN+rVV10 modes and Allen–Feldman diffusivities of our DFT code, with the cells pooled. A participation ratio is 1 where all atoms share a mode's energy equally.", "known_error": "They weren't checked against measurements. In four cells of various glasses, VASP's wavenumbers agreed within about 5 cm⁻¹ (root mean square). So small a cell describes the lowest band poorly, and overstates a localised mode's participation ratio.", "columns": ["per cent of the modes", "their mean diffusivity in mm²/s", "per cent of the conductivity at 300 K", "their mean participation ratio at Γ", "per cent of the infrared intensity at Γ, by the Born charges of cells 2, 3 and 5"], "by_wavenumber_per_cm": {"0 to 50": [14.1, 0.318, 44.4, 0.4, 1.9], "50 to 100": [20.6, 0.171, 34.8, 0.4, 5.6], "100 to 150": [12.2, 0.093, 11.0, 0.28, 6.1], "150 to 200": [9.7, 0.046, 4.2, 0.17, 11.0], "200 to 250": [10.1, 0.032, 2.9, 0.13, 15.3], "250 to 300": [7.4, 0.017, 1.1, 0.08, 22.4], "300 to 350": [7.1, 0.013, 0.8, 0.06, 20.1], "350 to 400": [6.2, 0.01, 0.5, 0.06, 5.7], "400 to 450": [4.4, 0.004, 0.1, 0.05, 4.4], "450 to 500": [6.1, 0.003, 0.1, 0.04, 3.4], "500 to 550": [1.8, 0.001, 0.0, 0.03, 3.1], "550 to 600": [0.5, 0.001, 0.0, 0.02, 1.1]}}, "dielectric_response": {"method": "Perturbation theory in r²SCAN+rVV10 by our DFT code, on one shifted k-point, with the ions' part from the harmonic modes at Γ. One soft mode can dominate that part in a cell, so these are medians over cells 2, 3 and 5.", "known_error": "These weren't checked against measurements, and defect levels in a quenched cell's gap can inflate them. In 99 chalcogenide cells the electronic constant was a median 6% above that of a method in VASP, and the static one 9%.", "electronic_dielectric_constant": 5.69, "static_dielectric_constant": 8.1, "mean_born_charges_e": {"In": 2.65, "S": -0.32, "Se": -0.17}}, "run_times": ["r²SCAN+rVV10 relaxation, perturbation theory and Allen–Feldman sums in our DFT code, 3 runs (100 atoms): 519 to 1,099 s each on 16 vCPUs (AMD EPYC).", "r²SCAN+rVV10 relaxation, perturbation theory with a field and Allen–Feldman sums in our DFT code, 3 runs (100 atoms): 626 to 667 s each on 16 vCPUs (AMD EPYC)."]}